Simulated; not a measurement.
{"formula": "CaZn7O8", "space_group": "P3m1", "property": "surface energy and band edges", "of": {"face": "(0 1 -1 1)", "terminations": ["O, with 2 Zn at 0.94 Å beneath it as cut", "O, with Zn2O at 0.17 Å and O at 0.67 Å beneath it as cut"]}, "method": {"name": "r²SCAN on a slab", "program": "dft"}, "notes": ["The cut isn't flat, but goes round some atoms.", "The cut breaks 11.7 Zn–O (1.99 to 2.00 Å) and 3.9 Ca–O (2.17 to 2.26 Å) bonds per nm², for the two new faces together.", "The slab's two sides differ, so its energy and stress are their means, and any pair of numbers is in the order of the terminations.", "The slab is bare and stoichiometric. A learned potential (PET-OMat) chose its cut.", "The remaining notes are on the crystal's structure and ground state.", "The gap of an oxide of Zn, Cd, In or tetravalent Sn in r²SCAN is often half the real one."], "caution": "Some of these results are doubtful; see the notes after them.", "values": {"mean_surface_energy_J_per_m2": null, "ionisation_energy_eV": null, "electron_affinity_eV": null}, "structure": {"cell": {"a": 6.603, "c": 5.249}, "sites": [["Ca", "1a", 0, 0, 0], ["Zn", "1b", "1/3", "2/3", 0.4979], ["Zn", "3d", 0.5001, 0.4999, 0.9969], ["Zn", "3d", 0.8285, 0.1715, 0.5015], ["O", "1a", 0, 0, 0.4311], ["O", "1b", "1/3", "2/3", 0.88], ["O", "3d", 0.4987, 0.5013, 0.3769], ["O", "3d", 0.8196, 0.1804, 0.8735]], "relaxed_in": "r²SCAN", "starting_structure": "a calculated one, made by putting other elements into a structure from the Materials Project or the Crystallography Open Database and relaxing it with the learned potential PET-OMat", "slab": {"atoms": 80, "thickness_A": 19.3, "surface_cell": {"a": 6.6, "b": 8.44, "gamma": 113.0}}}, "ground_state": {"method": "r²SCAN", "program": "dft", "energy_above_hull_meV_per_atom": 39, "magnetic_order": "none"}, "notes_on_the_results": {"notes": ["As cut, the slab has an electric field inside, from a polar cut or from charge that passes between its sides, and it wasn't relaxed. Another termination of this face needn't have one. Such a field tilts a slab's levels, and makes its energy depend on its thickness. So its figures are unreliable, and none is given as a value."], "on_the_method": {"known_error": "None applies, since it gives no value."}}, "run_times": {"this_property": ["The learned potential PET-OMat, first guess at the structure, which DFT may not use (16 atoms): 11 s on 4 vCPUs (Intel Xeon).", "The learned potential PET-OMat, screening and relaxations of candidate slabs, 4 runs (at most 128 atoms): from 2.4 min (1 face) to 5.5 min (13 faces) on 16 vCPUs (AMD EPYC), summing to 15 min.", "r²SCAN single point, 22 runs: from 14 s (32 atoms, 42 k-points) to 25 min (160 atoms, 35 k-points, cell with vacuum) on 16 vCPUs (AMD EPYC), summing to 70 min.", "r²SCAN single point, 5 runs: from 16 s (16 atoms, 64 k-points) to 36 s (32 atoms, 16 k-points, cell with vacuum) on 4 vCPUs (AMD EPYC), summing to 2.0 min.", "r²SCAN relaxation in a fixed cell (32 atoms, 12 k-points, cell with vacuum, 5 steps): 62 s on 4 vCPUs (Intel Xeon 6975P-C).", "r²SCAN relaxation in a fixed cell, 5 runs (cell with vacuum): from 27 s (48 atoms, 12 k-points, 5 steps) to 70 s (96 atoms, 8 k-points, 5 steps) on 16 vCPUs (AMD EPYC), summing to 3.8 min.", "r²SCAN single point with band energies, 3 runs (bands at 22 k-points, cell with vacuum): from 47 s (48 atoms, 16 k-points) to 2.4 min (96 atoms, 8 k-points) on 16 vCPUs (AMD EPYC), summing to 5.6 min.", "r²SCAN single point with band energies, 2 runs (16 atoms, bands at 1 k-point): 10 s (60 k-points) and 10 s (48 k-points) on 4 vCPUs (AMD EPYC).", "HSE06 single point, 4 runs: from 18 s (16 atoms, 60 k-points) to 2.3 min (64 atoms, 6 k-points, cell with vacuum) on 16 vCPUs (AMD EPYC), summing to 5.5 min.", "Together these used 27 vCPU-hours.", "These runs were for 7 cuts of its faces together."]}}